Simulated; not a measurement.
{"material": "amorphous Zr₀.₆Ba₀.₄O₁.₆ on 4H-SiC", "family": "amorphous insulators on GaN and silicon carbide", "design": {"channel": "4H-SiC", "host": "Zr", "guest": "Ba", "share": 0.4, "nitrogen": 0}, "what": "one cell of amorphous Zr₀.₆Ba₀.₄O₁.₆", "formula": "Ba15Zr22O59", "method": "Quenched from the melt with the learned potential PET-MAD, which also gave the vibrations, and relaxed with its cell in r²SCAN (our DFT code). The gap with vibrations is from one snapshot, so its difference from the gap at rest is noisy. A gap is at Γ. It passes over one filled level for every 20 anions, and up to as many empty ones that are spread over fewer than ten atoms. The optical permittivity is from r²SCAN in VASP.", "check_against_measurements": {"summary": "Barriers for holes were compared with 18 photoemission values from three groups, mostly of simple oxides on GaN. A change of insulator within one group's values was 0.63 eV off, against 1.03 eV for predicting no change, but among the metal oxides alone it was hardly better than predicting no change. Barriers for electrons failed the same check (1.6 eV off, no better than no change), and oxynitrides, the interface's own dipole and the other properties are unchecked.", "properties": {"barrier for holes": {"bar": "missed, with an error in a change of 0.63 eV, where 0.5 was allowed and predicting no change gives 1.03", "least_change_taken_as_resolved": "0.65 eV"}}, "failed": {"barrier for electrons": "an error in a change of 1.63 eV, against a bar of 0.50 and 1.60 for predicting no change"}}, "known_limit": "Against 12 measured cases on GaN and SiC, ten of this method's conduction edges were within about 0.8 eV, as often high as low. MgO's was about 3 eV too low, and that of an oxide of Al and Ti 1.5 eV too high. So a change in the barrier for electrons between insulators was no better than predicting none.", "caveats": ["By our own rule, a cell is partly crystallised if its cations' strongest Bragg peak is over half a perfect crystal's. Glassy ones have 0.15 to 0.4 of it, and some lie between.", "The hybrid's gaps of these glasses can miss those of real films by about 2 eV either way. Silica's is 9.9 eV against a measured 8.9 (Afanas'ev and Stesmans, 2000), and MgO's barriers on GaN are 2.3 eV for holes and 0.1 for electrons, against a measured 1.2 and 2.8 (Supardan and colleagues, 2019)."], "quench_ps": 13.8, "partly_crystallised": false, "density_g_cm3": 4.934, "optical_permittivity_zz": 3.608, "gap_ev": {"r2scan": 4.136, "hse06": 5.064, "dielectric_dependent_pbe0": 6.046, "dielectric_dependent_pbe0_with_vibrations": 5.642}, "cations": {"Ba": {"anions_around": 6.0, "median_bond_angstrom": 2.764}, "Zr": {"anions_around": 5.636, "median_bond_angstrom": 2.09}}, "largest_force_left_ev_angstrom": 0.052, "structure_from_learned_potential": {"lattice_angstrom": [[11.897, 0.0, 0.0], [0.0, 11.897, 0.0], [0.0, 0.0, 11.897]], "sites_fractional": [["Ba", 0.1466, 0.295, 0.8181], ["O", 0.9835, 0.277, 0.4562], ["Ba", 0.4706, 0.7617, 0.6749], ["O", 0.099, 0.9488, 0.0424], ["O", 0.2121, 0.0895, 0.8284], ["O", 0.6623, 0.1233, 0.471], ["Ba", 0.3858, 0.1414, 0.6761], ["Ba", 0.9874, 0.9931, 0.8198], ["Zr", 0.8117, 0.2492, 0.7833], ["Ba", 0.2858, 0.8382, 0.1921], ["Zr", 0.4737, 0.9149, 0.9669], ["Zr", 0.6596, 0.0449, 0.8477], ["Zr", 0.1931, 0.5797, 0.6564], ["O", 0.3007, 0.8652, 0.9467], ["O", 0.5553, 0.7842, 0.8784], ["O", 0.782, 0.4082, 0.4082], ["Zr", 0.97, 0.8978, 0.3661], ["O", 0.3269, 0.6329, 0.0215], ["Ba", 0.9068, 0.1451, 0.0902], ["O", 0.0576, 0.997, 0.6378], ["O", 0.7868, 0.4035, 0.7428], ["O", 0.4139, 0.7632, 0.4533], ["O", 0.2956, 0.4239, 0.4366], ["O", 0.4488, 0.5205, 0.3023], ["Zr", 0.1107, 0.6193, 0.3137], ["O", 0.5, 0.002, 0.8133], ["Zr", 0.2569, 0.0976, 0.4038], ["Zr", 0.9175, 0.3675, 0.3031], ["O", 0.1929, 0.6294, 0.4798], ["Zr", 0.0106, 0.1161, 0.5331], ["O", 0.0124, 0.3125, 0.1619], ["O", 0.9525, 0.226, 0.8727], ["O", 0.662, 0.8972, 0.5538], ["O", 0.7036, 0.6462, 0.6088], ["O", 0.3963, 0.1939, 0.4386], ["Ba", 0.1809, 0.8464, 0.556], ["O", 0.8126, 0.2319, 0.2702], ["O", 0.3924, 0.0546, 0.0338], ["O", 0.1712, 0.1963, 0.5521], ["Zr", 0.361, 0.6083, 0.4352], ["Zr", 0.3657, 0.4625, 0.9022], ["O", 0.7712, 0.9548, 0.7599], ["O", 0.8814, 0.1546, 0.6511], ["O", 0.573, 0.2858, 0.2641], ["Ba", 0.5081, 0.2395, 0.0675], ["O", 0.3272, 0.998, 0.5262], ["O", 0.355, 0.3397, 0.204], ["Ba", 0.9995, 0.5082, 0.0455], ["O", 0.1676, 0.1772, 0.0527], ["O", 0.2755, 0.6437, 0.2718], ["Zr", 0.3356, 0.5122, 0.1642], ["O", 0.7251, 0.1853, 0.9225], ["O", 0.1037, 0.7971, 0.343], ["O", 0.3297, 0.0149, 0.2837], ["O", 0.5623, 0.3647, 0.4715], ["O", 0.1649, 0.482, 0.1965], ["O", 0.8925, 0.771, 0.4512], ["Ba", 0.5029, 0.9609, 0.4037], ["O", 0.6681, 0.1532, 0.7083], ["O", 0.4852, 0.5735, 0.8407], ["O", 0.047, 0.6436, 0.6736], ["O", 0.2271, 0.5375, 0.8284], ["Zr", 0.7499, 0.0444, 0.5897], ["O", 0.2557, 0.3952, 0.0185], ["Zr", 0.1443, 0.3489, 0.4722], ["Zr", 0.1836, 0.3016, 0.1638], ["Zr", 0.4301, 0.3397, 0.3673], ["O", 0.3819, 0.5745, 0.6003], ["Ba", 0.6652, 0.534, 0.2446], ["Zr", 0.5233, 0.6522, 0.9909], ["O", 0.0231, 0.6786, 0.1748], ["Ba", 0.7652, 0.7296, 0.8286], ["O", 0.9143, 0.9115, 0.2104], ["Ba", 0.903, 0.5075, 0.5831], ["Ba", 0.5706, 0.4512, 0.6675], ["O", 0.1846, 0.2446, 0.3251], ["O", 0.2603, 0.7392, 0.7343], ["Zr", 0.9989, 0.8185, 0.0773], ["O", 0.8655, 0.4854, 0.2], ["O", 0.8675, 0.8389, 0.9845], ["O", 0.6255, 0.987, 0.0077], ["O", 0.0895, 0.0225, 0.4039], ["O", 0.4769, 0.4831, 0.0523], ["O", 0.8766, 0.0102, 0.4736], ["Zr", 0.6865, 0.268, 0.385], ["O", 0.3995, 0.3318, 0.8103], ["O", 0.49, 0.795, 0.0934], ["O", 0.1276, 0.4214, 0.6276], ["Zr", 0.2315, 0.7111, 0.8965], ["Zr", 0.2335, 0.0409, 0.9803], ["Ba", 0.7076, 0.8347, 0.1449], ["O", 0.0778, 0.7226, 0.9511], ["O", 0.6812, 0.6435, 0.0323], ["O", 0.0375, 0.4801, 0.3896], ["O", 0.6646, 0.7357, 0.3408], ["Zr", 0.7304, 0.7575, 0.4879]]}, "structure_after_r2scan": {"lattice_angstrom": [[12.115, -0.011, 0.081], [-0.011, 11.906, 0.02], [0.081, 0.02, 11.691]], "sites_fractional": [["Ba", 0.1457, 0.2949, 0.8226], ["O", 0.9861, 0.2739, 0.4527], ["Ba", 0.4702, 0.7589, 0.6721], ["O", 0.0926, 0.9487, 0.039], ["O", 0.2117, 0.091, 0.8256], ["O", 0.6631, 0.1208, 0.4664], ["Ba", 0.3835, 0.1434, 0.6751], ["Ba", 0.9783, 0.9971, 0.8239], ["Zr", 0.8135, 0.2519, 0.7837], ["Ba", 0.2834, 0.8346, 0.1917], ["Zr", 0.4699, 0.9224, 0.9672], ["Zr", 0.656, 0.0529, 0.8469], ["Zr", 0.1962, 0.5764, 0.6561], ["O", 0.3001, 0.8664, 0.9477], ["O", 0.5521, 0.791, 0.8779], ["O", 0.7803, 0.4068, 0.4139], ["Zr", 0.9713, 0.893, 0.3701], ["O", 0.3296, 0.6337, 0.0227], ["Ba", 0.9164, 0.1468, 0.0948], ["O", 0.0519, 0.9933, 0.6403], ["O", 0.7922, 0.4072, 0.744], ["O", 0.4171, 0.7598, 0.4494], ["O", 0.2944, 0.419, 0.4356], ["O", 0.4504, 0.5169, 0.302], ["Zr", 0.1149, 0.6155, 0.3142], ["O", 0.5, 0.0096, 0.8115], ["Zr", 0.2553, 0.0937, 0.4049], ["Zr", 0.9138, 0.3683, 0.3056], ["O", 0.1967, 0.6273, 0.4804], ["Zr", 0.0101, 0.1145, 0.5332], ["O", 0.0167, 0.3145, 0.1677], ["O", 0.9512, 0.2278, 0.874], ["O", 0.6628, 0.898, 0.5528], ["O", 0.701, 0.647, 0.6111], ["O", 0.3949, 0.1887, 0.4381], ["Ba", 0.177, 0.8444, 0.5613], ["O", 0.8113, 0.2346, 0.269], ["O", 0.3851, 0.0605, 0.0295], ["O", 0.1675, 0.1944, 0.5535], ["Zr", 0.3627, 0.6063, 0.4333], ["Zr", 0.3709, 0.4644, 0.8986], ["O", 0.7663, 0.9588, 0.7626], ["O", 0.8817, 0.1532, 0.6509], ["O", 0.5728, 0.2862, 0.2613], ["Ba", 0.5084, 0.2413, 0.0607], ["O", 0.3234, 0.9947, 0.5291], ["O", 0.3556, 0.3365, 0.2037], ["Ba", 0.0028, 0.5084, 0.0434], ["O", 0.16, 0.1774, 0.0494], ["O", 0.278, 0.6403, 0.27], ["Zr", 0.3378, 0.5085, 0.1637], ["O", 0.7239, 0.1912, 0.9234], ["O", 0.1028, 0.7926, 0.346], ["O", 0.3279, 0.0109, 0.2834], ["O", 0.5589, 0.3595, 0.4737], ["O", 0.1683, 0.4795, 0.1957], ["O", 0.892, 0.769, 0.4607], ["Ba", 0.4999, 0.9617, 0.4037], ["O", 0.6722, 0.1594, 0.7051], ["O", 0.4851, 0.5806, 0.8372], ["O", 0.054, 0.6436, 0.6766], ["O", 0.231, 0.5363, 0.8302], ["Zr", 0.7504, 0.0453, 0.5873], ["O", 0.2619, 0.3924, 0.0169], ["Zr", 0.1433, 0.3462, 0.4709], ["Zr", 0.1855, 0.3013, 0.1622], ["Zr", 0.4296, 0.3361, 0.3677], ["O", 0.3829, 0.5699, 0.5995], ["Ba", 0.6646, 0.5323, 0.2388], ["Zr", 0.5182, 0.6598, 0.9916], ["O", 0.0269, 0.6748, 0.1761], ["Ba", 0.7569, 0.7341, 0.8278], ["O", 0.915, 0.9059, 0.2132], ["Ba", 0.9081, 0.5172, 0.5844], ["Ba", 0.5788, 0.4505, 0.6677], ["O", 0.1878, 0.2401, 0.3244], ["O", 0.2635, 0.7375, 0.7323], ["Zr", 0.9983, 0.8152, 0.0783], ["O", 0.8642, 0.4841, 0.1973], ["O", 0.8689, 0.8312, 0.9843], ["O", 0.6173, 0.9963, 0.0105], ["O", 0.09, 0.0186, 0.4041], ["O", 0.4771, 0.4845, 0.0488], ["O", 0.8776, 0.0105, 0.4718], ["Zr", 0.6835, 0.2689, 0.3841], ["O", 0.4136, 0.3337, 0.8115], ["O", 0.4863, 0.802, 0.0953], ["O", 0.1275, 0.4202, 0.6286], ["Zr", 0.2343, 0.7108, 0.8973], ["Zr", 0.2288, 0.0402, 0.9792], ["Ba", 0.7061, 0.8418, 0.1439], ["O", 0.0832, 0.7207, 0.9531], ["O", 0.6724, 0.6499, 0.0347], ["O", 0.0366, 0.4795, 0.3904], ["O", 0.6702, 0.7347, 0.3374], ["Zr", 0.7305, 0.7578, 0.4878]]}, "run_times": ["r²SCAN and HSE06 on the channel's crystal in our DFT code (8 atoms): 8 s on 16 vCPUs (Intel Xeon).", "melt, quench and vibrations of the glass with PET-MAD, 6 runs (96 atoms): 1,383 to 2,391 s each on 4 vCPUs (AMD EPYC).", "r²SCAN relaxation of the glass in our DFT code, 6 runs (96 atoms): 155 to 1,213 s each on 16 vCPUs (Intel Xeon).", "levels of the glass in our DFT code, once with HSE06 and twice with dielectric-dependent PBE0, 6 runs (96 atoms): 317 to 532 s each on 16 vCPUs (Intel Xeon).", "melt and quench of the insulator on the channel with PET-MAD, 10 runs (271 atoms): 1,001 to 1,258 s each on 16 vCPUs (Intel Xeon).", "r²SCAN relaxation of the stack in our DFT code, 10 runs (367 atoms): 200 to 498 s each on 16 vCPUs (Intel Xeon)."]}